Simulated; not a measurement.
{"formula": "Mg2AtBr3", "space_group": "P-3m1", "property": "relaxed structure and formation energy", "method": {"name": "r²SCAN+rVV10", "program": "our DFT code", "known_error": "On layered crystals in our tests, it missed measured formation enthalpies by 0.08 eV per atom and volumes by 1.9% on average."}, "notes": ["A learned potential took the relaxation's first steps, and DFT finished it. No distortion of lower symmetry was looked for, except any that an order of spins or orbitals brings, so the crystal may be unstable against one.", "The values with spin–orbit coupling rest on a further run, with no atom moved. All the others leave it out. In our tests on six compounds, our DFT code and VASP differed by 0.01 eV per atom on average in the coupling's effect on the formation energy.", "The hull is built from a list of measured and predicted phases of these elements, in the same method. Most of those were relaxed by a learned potential and then loosely by DFT, which in a few left the potential's cell as it was.", "A label such as Mg1 counts that element's sites, in the structure's order.", "Our list of phases has no other structure of this formula, so none was compared.", "Nearly all the compounds of At from which the hull is built are copies of like elements' compounds, so a missing competing phase is likelier than usual.", "Spin–orbit coupling, left out unless a result names it, is strong in At. In our r²SCAN tests it raised four astatides' formation energies by 0.2 eV per At atom, lowered KAtF₄'s by as much, and narrowed the astatides' gaps by up to 0.9 eV.", "Astatine has no stable isotope, so this crystal is radioactive.", "The gap of a halide in r²SCAN+rVV10 is typically 25 to 35% too narrow, by our tests.", "With spin–orbit coupling a gap in r²SCAN+rVV10 is usually too narrow, so it needn't be nearer the real one than the gap without."], "values": {"formation_energy_eV_per_atom": -1.503, "energy_above_hull_meV_per_atom": 19, "band_gap_eV": 4.21, "gap_is_direct": true, "least_direct_gap_eV": 4.21, "density_g_per_cm3": 4.64, "volume_Å3_per_atom": 29.73, "magnetic_order": "none", "formation_energy_with_spin_orbit_eV_per_atom": -1.461, "band_gap_with_spin_orbit_eV": 3.57, "least_direct_gap_with_spin_orbit_eV": 3.61, "dimensions_of_bonding": 2, "is_polar": false, "nearest_neighbours_Å": {"Mg–Br": 2.69, "Mg–At": 2.96}, "neighbours": {"Mg1": "6 Br at 2.70 Å [MgBr₆ octahedron, angles 86 to 94°]", "Mg2": "4 Br at 2.69 Å and 2 At at 2.96 Å [MgBr₄At₂ octahedron, angles 86 to 94°]", "At": "3 Mg at 2.96 Å", "Br": "3 Mg (2 at 2.69 and 1 at 2.70 Å)"}, "shortest_distances_of_other_pairs_Å": {"Mg–Mg": 3.93}, "lowest_mixture_of_other_formulas": [{"formula": "MgBr2", "space_group": "P-3m1", "share_of_atoms": 0.75, "formation_energy_eV_per_atom": -1.71, "structure_is_from": "the Materials Project"}, {"formula": "MgAt2", "space_group": "P-3m1", "share_of_atoms": 0.25, "formation_energy_eV_per_atom": -0.958, "structure_is_by_analogy": true}], "energy_above_that_mixture_meV_per_atom": 19}, "structure": {"cell": {"a": 7.868, "c": 6.655}, "sites": [["Mg", "1a", 0, 0, 0], ["Mg", "3e", 0.5, 0, 0], ["At", "2d", "1/3", "2/3", 0.2856], ["Br", "6i", 0.1669, 0.8331, 0.7818]], "relaxed_in": "r²SCAN+rVV10", "before_relaxation": {"source": "a guess, made by putting other elements into another crystal's structure, with its cell estimated from like compounds, by learned potentials and a fit to DFT's volumes", "space_group": "P-3m1", "cell": {"a": 7.948, "c": 7.242}, "sites": [["Mg", "1a", 0, 0, 0], ["Mg", "3e", 0.5, 0, 0], ["At", "2d", "1/3", "2/3", 0.278], ["Br", "6i", 0.1697, 0.8303, 0.8038]]}}, "notes_on_the_results": {"notes": ["Through its 6 Br, Mg1 shares edges with 6 Mg. Through its 4 Br, Mg2 shares edges with 2 Mg, and corners with 4 Mg (Mg–Br–Mg 94°). That count leaves out At.", "The strongest bonds, judged by their lengths, form layers, and the shortest contact between those is At–Br at 4.01 Å.", "The formation energy is relative to hcp Mg, solid At₂ (a calculated form, as the solid has never been made) and solid Br₂.", "The relaxed crystal is itself among the listed phases, one built by analogy with a form of Mg₂IBr₃.", "No moments survive from a start with parallel spins.", "The band gap is direct, at Γ. The valence bands are as high at a point near k = (0.11, 0, 0.12), to within 0.01 eV. Here k is in the reciprocal axes of the conventional cell."]}, "run_times": {"relaxation_and_ground_state": ["The learned potential PET-MAD, first guess at the structure, which DFT may not use (12 atoms): 18 s on 4 vCPUs (AMD EPYC).", "Our DFT code, r²SCAN+rVV10 single point, 2 runs (12 atoms): 25 s (18 k-points) and 77 s (36 k-points, spin-polarised) on 4 vCPUs (Intel Xeon).", "Our DFT code, r²SCAN+rVV10 relaxation (12 atoms, 36 k-points, 18 steps): 7.7 min on 4 vCPUs (Intel Xeon).", "Our DFT code, r²SCAN+rVV10 relaxation (12 atoms, 150 k-points, 2 steps): 31 s on 16 vCPUs (Intel Xeon).", "Our DFT code, r²SCAN+rVV10 single point with band energies (12 atoms, 36 k-points, bands at 51 k-points): 20 s on 16 vCPUs (Intel Xeon).", "Our DFT code, r²SCAN+rVV10 single point with band energies, 3 runs (12 atoms, 36 k-points): from 34 s (bands at 16 k-points) to 40 s (bands at 12 k-points) on 4 vCPUs (Intel Xeon), summing to 1.9 min.", "Our DFT code, r²SCAN+rVV10+SOC single point with band energies, 2 runs (12 atoms, 18 k-points): 51 s (bands at 10 k-points) and 3.3 min (with a search for the band edges over many further k-points) on 16 vCPUs (Intel Xeon).", "Together these used 2.1 vCPU-hours."]}}